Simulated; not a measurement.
{"formula": "B4C", "space_group": "Cm", "property": "the elastic constants, and the bulk, shear and Young's moduli", "method": {"name": "small strains, starting from the crystal as relaxed in vdW-DF-cx", "program": "VASP 6.6.1", "run_in": "vdW-DF-cx", "as_run": ["VASP strained the relaxed crystal, in vdW-DF-cx."], "by_quantity": ["elastic constant C₁₁, elastic constant C₁₂, elastic constant C₁₃, elastic constant C₃₃, elastic constant C₄₄, elastic constant C₆₆: vdW-DF-cx; in the model cell's axes, which needn't be the real crystal's"], "in_general": "The cell is strained slightly along each independent direction, its atoms are relaxed, and the elastic constants are read from the stresses, in the ground state's own method and magnetic order. The moduli are Hill's means for a dense polycrystal at 0 K. They say how a perfect crystal gives at first, and nothing of when it yields or breaks. Our DFT code, VASP or ABINIT gives the forces and stresses, and our own scripts fit the constants to them. Outside our DFT code they also relax the atoms, and they correct VASP's stress for its cutoff.", "caveats": ["Real boron carbide has mostly B₁₁C icosahedra and C–B–C chains, and is rhombohedral because the C takes different places in different icosahedra. In this ordered monoclinic model it always takes the same."]}, "notes": ["VASP strained the relaxed crystal, in vdW-DF-cx."], "structure": {"cell": {"a": 8.781, "b": 5.606, "c": 5.052, "beta": 118.76}, "sites": [["B", "2a", 0, 0, 0], ["B", "2a", 0.1848, 0, 0.6582], ["B", "2a", 0.3829, 0, 0.6318], ["B", "2a", 0.6938, 0, 0.8084], ["B", "4b", 0.0244, 0.1627, 0.3249], ["B", "4b", 0.1323, 0.2572, 0.1186], ["B", "4b", 0.2507, 0.2547, 0.5147], ["B", "4b", 0.3565, 0.1612, 0.3037], ["C", "2a", 0.1964, 0, 0.9945], ["C", "2a", 0.5718, 0, 0.9232], ["C", "2a", 0.8184, 0, 0.7011]], "relaxed_in": "vdW-DF-cx", "starting_structure": "a calculated one from the Materials Project"}, "values": {"bulk_modulus_in_GPa": 238, "shear_modulus_in_GPa": 195, "Young's_modulus_in_GPa": 459}, "notes_on_the_results": {"notes": ["Elastic constants in GPa (atoms relaxed under strains of about 1%, x along a and y in the plane of a and b): C₁₁ = 490, C₁₂ = 102, C₁₃ = 94.6, C₂₂ = 533, C₂₃ = 91.8, C₃₃ = 545, C₄₄ = 198, C₅₅ = 188, C₆₆ = 182, C₁₅ = −32.9, C₂₅ = 51.7, C₃₅ = 34.1, C₄₆ = 34.4.", "A polycrystal, by Hill's mean: bulk modulus 238 GPa, shear modulus 195 GPa, Young's modulus 459 GPa, Poisson's ratio 0.18."]}, "run_times": {"this_calculation": ["The learned potential PET-OMat, finite-difference Hessian to precondition DFT's relaxation, 9 runs (15 atoms): 10 to 14 s each on 4 vCPUs, summing to 1.9 min.", "VASP, vdW-DF-cx relaxation in a fixed cell for the elastic constants, 9 runs (15 atoms, 180 k-points): from 52 s (2 steps) to 2.2 min (3 steps) on 32 vCPUs, summing to 14 min.", "Together these used 7.6 vCPU-hours."]}}